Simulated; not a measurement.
{"formula": "C10H8N6", "space_group": "P2_1", "property": "refractive index and optical absorption", "method": {"name": "r²SCAN+rVV10 by independent particles, moved to HSE06's gap, without excitons, local fields, phonons or spin–orbit coupling", "program": "dft", "known_error": "In our tests on three crystals of molecules or rare-gas atoms the refractive index was 6 to 9% too high, partly because their relaxed cells are denser than the measured ones."}, "notes": ["Local fields, which are strong in a molecule or a molecular ion, would lower the index most along its bonds, and can halve the birefringence.", "The onsets rest on HSE06's gap, which is too narrow in such crystals, and leave out excitons, which lower a real edge and so take back much of that error, or reverse it. In our two tests, that gap lay 0.3 and 0.4 eV above the measured edge of absorption.", "Coordinates of k are in the reciprocal axes of the conventional cell.", "The remaining notes are on the crystal's structure and ground state.", "In a crystal of molecules, the gap in r²SCAN+rVV10 was typically 35 to 45% narrower than by G₀W₀ in our tests."], "values": {"refractive_index_at_long_wavelengths": 1.86, "electronic_permittivity": 3.47, "refractive_index_at_589_nm": 1.93, "refractive_index_at_589_nm_by_polarisation": {"at 7° from a": 1.61, "along b": 2.04, "nearly perpendicular to the ab plane": 2.09}, "birefringence_at_long_wavelengths": 0.421, "birefringence_at_589_nm": 0.482, "abbe_number": 18, "onset_of_direct_absorption_at_1_per_μm_eV": 4.3, "onset_above_band_gap_eV": 0.38, "onset_of_direct_absorption_at_10_per_μm_eV": 4.3, "direct_absorption_at_589_nm_per_μm": 0, "efficiency_of_an_ideal_solar_cell_0.5_μm_thick_by_direct_absorption_percent": 0.0}, "structure": {"cell": {"a": 3.586, "b": 16.303, "c": 7.693, "beta": 96.97}, "sites": [["C", "2a", 0.0444, 0, 0.4845], ["C", "2a", 0.0848, 0.5551, 0.6582], ["C", "2a", 0.0923, 0.5307, 0.8327], ["C", "2a", 0.205, 0.634, 0.6204], ["C", "2a", 0.2132, 0.5844, 0.9669], ["C", "2a", 0.3239, 0.6884, 0.7537], ["C", "2a", 0.3249, 0.6633, 0.9267], ["C", "2a", 0.3621, 0.8001, 0.0704], ["C", "2a", 0.3459, 0.2674, 0.6777], ["C", "2a", 0.3742, 0.1969, 0.7738], ["H", "2a", 0.0039, 0.4696, 0.8656], ["H", "2a", 0.2093, 0.6523, 0.4853], ["H", "2a", 0.2138, 0.5654, 0.1019], ["H", "2a", 0.2127, 0.8332, 0.9617], ["H", "2a", 0.3027, 0.8971, 0.3593], ["H", "2a", 0.217, 0.2766, 0.5448], ["H", "2a", 0.2763, 0.1351, 0.7463], ["H", "2a", 0.4167, 0.7495, 0.7237], ["N", "2a", 0.0145, 0.0117, 0.6534], ["N", "2a", 0.1654, 0.9449, 0.7376], ["N", "2a", 0.2114, 0.9273, 0.4687], ["N", "2a", 0.2854, 0.8938, 0.6283], ["N", "2a", 0.4401, 0.7184, 0.0651], ["N", "2a", 0.4876, 0.8312, 0.2246]], "relaxed_in": "r²SCAN+rVV10", "starting_structure": "a measured one from the Crystallography Open Database"}, "ground_state": {"method": "r²SCAN+rVV10", "program": "dft", "energy_above_hull_meV_per_atom": 249, "magnetic_order": "none"}, "notes_on_the_results": {"notes": ["Every transition is moved up by 0.74 eV, which makes the least direct gap 4.30 eV, as in HSE06. The band gap in HSE06 is 3.93 eV, and without phonons nothing is absorbed between the two.", "The transition across r²SCAN+rVV10's least direct gap, at the zone-boundary point k = (0, 0, 0.5), is allowed: its Kane energy 2|p|²/m is 2.16 eV, as a mean over polarisations. That is summed over the 2 transitions within about 0.03 eV of the lowest. Another strong transition lies only 0.07 eV higher, and isn't counted.", "The polarisations' onsets lie close together: their spread, from where one reaches 1 per μm to where all do, is 0.06 eV.", "Up to 11 eV, the mean ε₂, smoothed by 0.1 eV, has 8 peaks, of which the lowest in energy and the most prominent are 6.9 at 4.5 eV, 5.3 at 6.1 eV, 2.6 at 6.8 eV and 3.3 at 7.8 eV.", "The remaining notes are on the crystal's structure and ground state.", "Its volume ends 6% smaller than in the measured structure from which it began. The calculation leaves out thermal and zero-point expansion."]}, "run_times": {"this_property": ["HSE06 single point with band energies (48 atoms, 18 k-points, bands at 7 k-points): 34 s on 16 vCPUs (AMD EPYC).", "r²SCAN+rVV10 single point with independent-particle optics (48 atoms, 40 k-points, 190 bands, k·p interpolation between the k-points): 39 s on 16 vCPUs (AMD EPYC).", "r²SCAN+rVV10 single point with independent-particle optics (48 atoms, 40 k-points, 1 k-point for the optics, 71 empty bands): 40 s on 16 vCPUs (AMD EPYC).", "Together these used 30 vCPU-minutes."]}}